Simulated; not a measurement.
{"formula": "CuGaCl4", "space_group": "P-42c", "property": "large polarons", "method": {"name": "r²SCAN, by Fröhlich's model and Feynman's solution of it, from the band masses, the Born charges and the vibrations at Γ", "program": "dft", "known_error": "In our tests on six simple semiconductors and halides, the electrons' coupling lay within 20% of the value that follows from measurements in five (listed by Devreese, arXiv:cond-mat/0004497) and was half of it in CuCl (whose measured phonon we took from memory), and holes, edges of d or f bands and compounds of Pb, Bi or Po weren't tested."}, "notes": ["Masses are in electron masses, at the polar phonons' energy from each band edge, and α is the Fröhlich coupling. The model leaves out short-range forces, which can trap a carrier whatever its α.", "The remaining notes are on the crystal's structure and ground state.", "r²SCAN puts Cu's and Ag's filled d levels too high, so such a compound's gap is typically 1 to 2 eV too narrow, and can close."], "values": {"electron_frohlich_coupling": 2.15, "electron_polaron_binding_meV": 48, "electron_polaron_mass_m_e": 0.76, "hole_frohlich_coupling": 6.18, "hole_polaron_binding_meV": null, "hole_polaron_mass_m_e": null, "mean_longitudinal_polar_phonon_meV": 22}, "structure": {"cell": {"a": 5.43, "c": 10.141}, "sites": [["Cu", "2e", 0, 0, 0], ["Ga", "2b", 0.5, 0, 0.25], ["Cl", "8n", 0.2358, 0.2665, 0.6261]], "relaxed_in": "r²SCAN", "starting_structure": "a measured one from the Crystallography Open Database"}, "ground_state": {"method": "r²SCAN", "program": "dft", "energy_above_hull_meV_per_atom": 0, "magnetic_order": "none"}, "notes_on_the_results": {"notes": ["ε∞ is 3.17 and ε₀ is 4.99, and 1/ε∞ − 1/ε₀, as a mean over directions, is 0.113. The longitudinal polar modes that screen most lie between 8 and 47 meV. One mean stands for them only roughly.", "Electrons, at Γ: the conductivity mass is 0.50, and α uses ⟨√m⟩² = 0.50. Summed over the polar modes, α is 2.15, and with a mean phonon of 22 meV the length √(ħ/2mω) is 18.7 Å. The polaron is bound by 47.7 meV, and its mass is 0.76.", "Holes, at M: the conductivity mass is 3.7, and α uses ⟨√m⟩² = 4.3. Summed over the polar modes, α is 6.18, and with a mean phonon of 22 meV the length √(ħ/2mω) is 6.4 Å. The polaron is bound by 151 meV, and its mass is 120. With the band's anisotropy, the coupling is taken to add to the polaron's mass as α = 8.02 would in a round band. By direction and band, the masses run from about 1.6 to 7.7 or more, so one mass stands for them only roughly. The polaron's binding and mass count as no value, since so strongly coupled a carrier may well trap itself and hop, which a large polaron's model doesn't describe. Another valley at Γ, 0.08 eV further from the gap, is left out."]}, "run_times": {"this_property": ["r²SCAN DFPT Γ-point phonons, permittivity and Born charges with their ground state (12 atoms, 75 k-points, further k-points of its own for the field's response): 62 s on 16 vCPUs (Intel Xeon).", "r²SCAN single point with band energies, 4 runs (12 atoms, 36 k-points): from 12 s (bands at 3 k-points) to 42 s (bands at 49 k-points) on 4 vCPUs (Intel Xeon), summing to 1.8 min.", "Together these used 24 vCPU-minutes."]}}